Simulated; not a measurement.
{"material": "CuPd(110) on ZnTiO₃(0001) (ilmenite structure)", "family": "metal films on oxides and halides", "design": {"metal": "CuPd(110)", "substrate": "ZnTiO3(0001)"}, "interface": "CuPd(110) on ZnTiO₃(0001) (ilmenite structure)", "metal_structure": "caesium chloride", "model": "A clean film on a clean face, at 0 K. It is strained to a common cell with at least six of its atoms to a layer, and never to a smaller one or a multiple of that, even where the two lattices match, so it usually meets the face at many different sites. The work of adhesion is the work to part them, or twice the metal's surface energy if that is less. The contact angle follows from it by the Young–Dupré equation.", "method": "r²SCAN+rVV10 with PAW at 450 eV, in the DFT code. The learned potential PET-MAD searched for the face's reconstruction and the film's placing, and DFT relaxed the lowest that it found, with the ceramic's lower half held and the film's outer layers rigid. There is no dipole correction. Each material's crystal and surface energy, and an insulator's band edges, were calculated once beforehand, and aren't among this design's timed runs.", "check_against_measurements": {"summary": "The work of adhesion was compared with published wetting, mostly read at second hand (Harding 1970, Ogino 1973, Li 1992, Gladkikh 2015, and others). Nearly all is of liquid drops, whose works were divided by 0.78, the median ratio of the liquids' measured tensions to the calculated surface energies. On 46 pairs, changes were 0.73 J/m² off, against 0.84 for predicting none, but changes of substrate alone were no better than predicting none, and Fe, Co and Ni on silica came out about 1 J/m² too low. So the least change is supported only for a change of metal. A single contact angle, fitted to all pairs, does better, at 0.60. Pairs that reacted in the laboratory were left out, though some are allowed here, such as Ti on MgO. The angle was not scored, and the height and the barrier are unchecked. Three pairs that were found later, on Y₂O₃ and BaTiO₃, were missed by 0.4 to 0.6 J/m², and leave those figures nearly as they are. Only 16 of the listed crystals were compared, so the rest are unchecked, as are films of Sb, Bi and compounds.", "properties": {"work of adhesion": {"bar": "missed, with an error in a change of 0.73 J/m² where at most 0.45 was allowed, and 73% of signs right where 80% were needed", "least_change_taken_as_resolved": "0.8 J/m²"}}, "failed": {"a work of adhesion's change between two substrates": "an error in a change of 0.68 J/m², against a bar of 0.45 and 0.60 for predicting no change"}}, "warnings": ["There is no Hubbard U, and no spin unless the metal is a magnet, so electrons that pass to the oxide's cations are poorly described.", "The film is perfectly ordered, and none of its elements is let gather at a face. Its contact angle is only formal."], "work_of_adhesion_J_per_m2": 1.27, "work_to_part_J_per_m2": 1.27, "work_to_part_before_sides_relax_J_per_m2": 1.63, "work_to_part_by_PET_MAD_J_per_m2": 0.84, "given_back_as_sides_relax_J_per_m2": {"film": 0.16, "ceramic": 0.2}, "contact_angle_degrees": 110, "metal_surface_energy_J_per_m2": 1.95, "ceramic_surface_energy_mean_of_both_faces_J_per_m2": 0.95, "first_layer_above_highest_ceramic_atom_angstrom": 1.9, "first_layer_to_nearest_ceramic_atom": {"Cu–Zn": {"least_angstrom": 2.65, "mean_angstrom": 2.89, "film_atoms": 7, "film_atoms_near_the_least": 5, "near_means_within_angstrom": 0.35}, "Cu–O": {"least_angstrom": 2.17, "mean_angstrom": 2.48, "film_atoms": 7, "film_atoms_near_the_least": 3, "near_means_within_angstrom": 0.35}, "Cu–Ti": {"least_angstrom": 3.38, "mean_angstrom": 3.55, "film_atoms": 7, "film_atoms_near_the_least": 5, "near_means_within_angstrom": 0.35}, "Pd–Zn": {"least_angstrom": 2.41, "mean_angstrom": 2.62, "film_atoms": 7, "film_atoms_near_the_least": 6, "near_means_within_angstrom": 0.35}, "Pd–O": {"least_angstrom": 2.45, "mean_angstrom": 2.91, "film_atoms": 7, "film_atoms_near_the_least": 3, "near_means_within_angstrom": 0.35}, "Pd–Ti": {"least_angstrom": 3.71, "mean_angstrom": 4.13, "film_atoms": 7, "film_atoms_near_the_least": 3, "near_means_within_angstrom": 0.35}}, "in_the_top_angstrom_of_a_cell_of_the_bare_face": "1 Zn and 3 O", "area_angstrom2": 88.7, "film_principal_strains": [0.0661, -0.0448], "angle_as_laid_between_film_shortest_in_plane_bond_and_face_shortest_repeat_degrees": 0.0, "k_mesh": [5, 2, 1], "electron_barrier_with_HSE06_edges_eV": 2.07, "ceramic_HSE06_gap_on_its_mesh_eV": 4.86, "barrier_range_over_the_middle_atoms_eV": 0.38, "barrier_definition": "The bulk's HSE06 conduction edge, lined up on the electrostatic potential at the slab's middle atoms, less the slab's r²SCAN+rVV10 Fermi level. The range is the span of those atoms' line-ups. That span is between single sites of a thin, relaxed slab, and isn't the mean's error. In 173 test designs the innermost atoms alone moved the mean by at most about 0.25 eV.", "bulk_HSE06_and_r2SCAN_edges_seconds_on_16_CPUs": 42, "crystals": ["ZnTiO₃ is indexed in R-3, with a = 5.060 Å, c = 13.821 Å, as DFT relaxed it. It started from the Materials Project's entry mp-14142, which PET-MAD relaxed first.", "CuPd is indexed in Pm-3m, with a = 2.966 Å, as DFT relaxed it. It started from the Crystallography Open Database's entry 9008813, which PET-MAD relaxed first."], "structure_relaxed_by_PET_MAD": {"cell_angstrom": [[5.06, 0.0, 0.0], [0.0, 17.527, 0.0], [0.0, 0.0, 26.976]], "elements": ["Zn", "Zn", "Zn", "Zn", "O", "O", "O", "O", "O", "O", "O", "O", "O", "O", "O", "O", "Ti", "Ti", "Ti", "Ti", "Ti", "Ti", "Ti", "Ti", "O", "O", "O", "O", "O", "O", "O", "O", "O", "O", "O", "O", "Zn", "Zn", "Zn", "Zn", "Zn", "Zn", "Zn", "Zn", "O", "O", "O", "O", "O", "O", "O", "O", "O", "O", "O", "O", "Ti", "Ti", "Ti", "Ti", "Ti", "Ti", "Ti", "Ti", "O", "O", "O", "O", "O", "O", "O", "O", "O", "O", "O", "O", "Zn", "Zn", "Zn", "Zn", "Pd", "Pd", "Pd", "Pd", "Pd", "Pd", "Pd", "Cu", "Cu", "Cu", "Cu", "Cu", "Cu", "Cu", "Pd", "Pd", "Pd", "Pd", "Pd", "Pd", "Pd", "Cu", "Cu", "Cu", "Cu", "Cu", "Cu", "Cu", "Pd", "Pd", "Pd", "Pd", "Pd", "Pd", "Pd", "Cu", "Cu", "Cu", "Cu", "Cu", "Cu", "Cu", "Pd", "Pd", "Pd", "Pd", "Pd", "Pd", "Pd", "Cu", "Cu", "Cu", "Cu", "Cu", "Cu", "Cu"], "positions_angstrom": [[0.001, 0.003, 5.5], [2.53, 4.385, 5.5], [0.001, 8.767, 5.5], [2.53, 13.149, 5.5], [0.886, 1.63, 5.746], [3.416, 6.012, 5.746], [0.886, 10.393, 5.746], [3.416, 14.775, 5.746], [0.681, 4.337, 5.747], [3.211, 8.719, 5.747], [0.681, 13.1, 5.747], [3.211, 17.482, 5.747], [3.498, 2.807, 5.749], [0.969, 7.189, 5.749], [3.498, 11.571, 5.749], [0.969, 15.952, 5.749], [2.531, 1.464, 6.578], [0.001, 5.846, 6.578], [2.531, 10.228, 6.578], [0.001, 14.61, 6.578], [5.059, 2.924, 7.065], [2.53, 7.306, 7.065], [5.059, 11.687, 7.065], [2.53, 16.069, 7.065], [1.673, 2.784, 7.934], [4.202, 7.166, 7.934], [1.673, 11.547, 7.934], [4.202, 15.929, 7.934], [4.108, 1.545, 7.933], [1.578, 5.926, 7.933], [4.108, 10.308, 7.933], [1.578, 14.69, 7.933], [1.817, 0.059, 7.935], [4.347, 4.441, 7.935], [1.817, 8.822, 7.935], [4.347, 13.204, 7.935], [0.0, 0.0, 8.788], [2.53, 4.382, 8.788], [0.0, 8.764, 8.788], [2.53, 13.145, 8.788], [2.51, 1.468, 9.509], [-0.001, 5.86, 9.509], [2.539, 10.208, 9.508], [-0.007, 14.596, 9.513], [3.39, 3.037, 10.389], [0.883, 7.444, 10.37], [3.387, 11.833, 10.373], [0.824, 16.19, 10.453], [0.686, 1.372, 10.418], [3.239, 5.772, 10.367], [0.728, 10.176, 10.369], [3.232, 14.58, 10.423], [0.945, 4.288, 10.368], [3.512, 8.668, 10.367], [0.963, 13.074, 10.396], [3.426, 17.457, 10.458], [5.06, 2.949, 11.266], [2.55, 7.311, 11.256], [5.063, 11.659, 11.25], [2.507, 16.05, 11.318], [5.02, 17.539, 11.718], [2.526, 4.393, 11.681], [5.081, 8.734, 11.697], [2.541, 13.106, 11.694], [4.168, 4.212, 12.558], [1.679, 8.62, 12.539], [4.176, 12.967, 12.559], [1.557, 17.298, 12.708], [1.569, 3.037, 12.54], [4.134, 7.386, 12.554], [1.554, 11.804, 12.587], [4.04, 16.222, 12.638], [4.404, 1.517, 12.685], [1.855, 5.892, 12.56], [4.382, 10.256, 12.538], [1.894, 14.608, 12.686], [2.501, 1.43, 13.038], [5.082, 5.796, 13.162], [2.545, 10.25, 13.141], [5.044, 14.624, 13.011], [5.708, 4.245, 15.228], [7.099, 19.34, 15.412], [4.206, 6.831, 15.27], [6.436, 11.832, 15.087], [7.789, 9.198, 15.365], [4.811, 14.226, 15.41], [8.68, 16.779, 15.139], [6.752, 6.722, 15.013], [8.254, 4.293, 15.041], [5.274, 9.377, 15.059], [7.343, 14.419, 14.799], [3.908, 11.717, 15.088], [6.162, 16.885, 14.869], [4.584, 19.298, 14.812], [7.449, 5.497, 17.206], [3.886, 2.941, 17.164], [5.986, 7.988, 17.199], [8.078, 13.045, 17.166], [4.445, 10.45, 17.262], [6.667, 15.491, 17.118], [5.3, 18.029, 17.132], [4.92, 5.492, 17.295], [6.414, 3.1, 17.397], [8.535, 7.97, 17.394], [5.579, 12.874, 17.316], [6.976, 10.589, 17.275], [4.146, 15.608, 17.349], [7.847, 17.922, 17.303], [5.28, 4.053, 19.379], [6.725, 19.076, 19.379], [3.834, 6.557, 19.379], [6.003, 11.564, 19.379], [7.448, 9.06, 19.379], [4.557, 14.068, 19.379], [8.171, 16.572, 19.379], [6.364, 6.557, 19.379], [7.81, 4.053, 19.379], [4.918, 9.06, 19.379], [7.087, 14.068, 19.379], [3.473, 11.564, 19.379], [5.641, 16.572, 19.379], [4.196, 19.076, 19.379], [7.087, 5.305, 21.476], [3.473, 2.801, 21.476], [5.641, 7.809, 21.476], [7.81, 12.816, 21.476], [4.196, 10.312, 21.476], [6.364, 15.32, 21.476], [4.918, 17.824, 21.476], [4.557, 5.305, 21.476], [6.003, 2.801, 21.476], [8.171, 7.808, 21.476], [5.28, 12.816, 21.476], [6.726, 10.312, 21.476], [3.834, 15.32, 21.476], [7.448, 17.824, 21.476]]}, "structure_relaxed_by_DFT": {"cell_angstrom": [[5.06, 0.0, 0.0], [0.0, 17.527, 0.0], [0.0, 0.0, 26.976]], "elements": ["Zn", "Zn", "Zn", "Zn", "O", "O", "O", "O", "O", "O", "O", "O", "O", "O", "O", "O", "Ti", "Ti", "Ti", "Ti", "Ti", "Ti", "Ti", "Ti", "O", "O", "O", "O", "O", "O", "O", "O", "O", "O", "O", "O", "Zn", "Zn", "Zn", "Zn", "Zn", "Zn", "Zn", "Zn", "O", "O", "O", "O", "O", "O", "O", "O", "O", "O", "O", "O", "Ti", "Ti", "Ti", "Ti", "Ti", "Ti", "Ti", "Ti", "O", "O", "O", "O", "O", "O", "O", "O", "O", "O", "O", "O", "Zn", "Zn", "Zn", "Zn", "Pd", "Pd", "Pd", "Pd", "Pd", "Pd", "Pd", "Cu", "Cu", "Cu", "Cu", "Cu", "Cu", "Cu", "Pd", "Pd", "Pd", "Pd", "Pd", "Pd", "Pd", "Cu", "Cu", "Cu", "Cu", "Cu", "Cu", "Cu", "Pd", "Pd", "Pd", "Pd", "Pd", "Pd", "Pd", "Cu", "Cu", "Cu", "Cu", "Cu", "Cu", "Cu", "Pd", "Pd", "Pd", "Pd", "Pd", "Pd", "Pd", "Cu", "Cu", "Cu", "Cu", "Cu", "Cu", "Cu"], "positions_angstrom": [[0.001, 0.003, 5.5], [2.53, 4.385, 5.5], [0.001, 8.767, 5.5], [2.53, 13.149, 5.5], [0.886, 1.63, 5.746], [3.416, 6.012, 5.746], [0.886, 10.393, 5.746], [3.416, 14.775, 5.746], [0.681, 4.337, 5.747], [3.211, 8.719, 5.747], [0.681, 13.1, 5.747], [3.211, 17.482, 5.747], [3.498, 2.807, 5.749], [0.969, 7.189, 5.749], [3.498, 11.571, 5.749], [0.969, 15.952, 5.749], [2.531, 1.464, 6.578], [0.001, 5.846, 6.578], [2.531, 10.228, 6.578], [0.001, 14.61, 6.578], [5.059, 2.924, 7.065], [2.53, 7.306, 7.065], [5.059, 11.687, 7.065], [2.53, 16.069, 7.065], [1.673, 2.784, 7.934], [4.202, 7.166, 7.934], [1.673, 11.547, 7.934], [4.202, 15.929, 7.934], [4.108, 1.545, 7.933], [1.578, 5.926, 7.933], [4.108, 10.308, 7.933], [1.578, 14.69, 7.933], [1.817, 0.059, 7.935], [4.347, 4.441, 7.935], [1.817, 8.822, 7.935], [4.347, 13.204, 7.935], [0.0, 0.0, 8.788], [2.53, 4.382, 8.788], [0.0, 8.764, 8.788], [2.53, 13.145, 8.788], [2.5, 1.461, 9.509], [-0.009, 5.854, 9.507], [2.535, 10.202, 9.505], [-0.012, 14.59, 9.511], [3.377, 3.038, 10.37], [0.881, 7.444, 10.34], [3.379, 11.827, 10.356], [0.821, 16.188, 10.428], [0.672, 1.366, 10.396], [3.221, 5.757, 10.343], [0.716, 10.169, 10.341], [3.221, 14.565, 10.396], [0.929, 4.283, 10.357], [3.513, 8.656, 10.338], [0.958, 13.063, 10.382], [3.426, 17.449, 10.439], [5.044, 2.94, 11.257], [2.546, 7.306, 11.241], [5.054, 11.647, 11.241], [2.502, 16.041, 11.299], [5.017, 17.531, 11.71], [2.51, 4.394, 11.673], [5.078, 8.725, 11.677], [2.53, 13.1, 11.685], [4.143, 4.204, 12.548], [1.68, 8.624, 12.493], [4.17, 12.958, 12.528], [1.562, 17.3, 12.67], [1.555, 3.024, 12.502], [4.135, 7.362, 12.499], [1.545, 11.791, 12.565], [4.044, 16.198, 12.6], [4.392, 1.512, 12.654], [1.843, 5.898, 12.536], [4.377, 10.243, 12.506], [1.882, 14.607, 12.65], [2.494, 1.432, 13.03], [5.072, 5.78, 13.169], [2.548, 10.238, 13.14], [5.038, 14.6, 13.013], [5.78, 4.246, 15.183], [7.135, 19.353, 15.384], [4.242, 6.868, 15.231], [6.436, 11.848, 15.013], [7.814, 9.214, 15.337], [4.829, 14.255, 15.393], [8.708, 16.776, 15.075], [6.794, 6.719, 14.944], [8.324, 4.291, 14.972], [5.288, 9.384, 15.026], [7.349, 14.426, 14.781], [3.911, 11.731, 15.043], [6.19, 16.902, 14.838], [4.61, 19.302, 14.792], [7.513, 5.513, 17.122], [3.94, 2.962, 17.1], [6.036, 7.99, 17.128], [8.111, 13.038, 17.113], [4.471, 10.472, 17.2], [6.721, 15.505, 17.066], [5.347, 18.035, 17.073], [4.986, 5.515, 17.235], [6.474, 3.132, 17.357], [8.594, 7.997, 17.351], [5.622, 12.884, 17.257], [7.002, 10.62, 17.213], [4.206, 15.662, 17.308], [7.902, 17.936, 17.246], [5.264, 4.049, 19.306], [6.709, 19.072, 19.306], [3.818, 6.553, 19.306], [5.986, 11.56, 19.306], [7.432, 9.056, 19.306], [4.541, 14.064, 19.306], [8.155, 16.568, 19.306], [6.348, 6.552, 19.306], [7.793, 4.049, 19.306], [4.902, 9.056, 19.306], [7.071, 14.064, 19.306], [3.457, 11.56, 19.306], [5.625, 16.568, 19.306], [4.179, 19.072, 19.306], [7.071, 5.301, 21.404], [3.457, 2.797, 21.404], [5.625, 7.804, 21.404], [7.793, 12.812, 21.404], [4.179, 10.308, 21.404], [6.348, 15.316, 21.404], [4.902, 17.82, 21.404], [4.541, 5.301, 21.404], [5.986, 2.797, 21.404], [8.155, 7.804, 21.404], [5.264, 12.812, 21.404], [6.709, 10.308, 21.404], [3.818, 15.316, 21.404], [7.432, 17.82, 21.404]]}, "notes_on_the_results": {"warnings": ["The ceramic's top, from which the height is taken, is at its highest Zn, and 0.39 Å above the bare face's. Of the atoms in its outer 1 Å, 4 of 4 Zn have risen by 0.23 to 0.39 Å and 3 of 12 O have risen by 0.11 to 0.13 Å. The rest have kept their heights within 0.1 Å."]}, "run_times": ["search of a film's placings with PET-MAD (136 atoms): 114 s on 16 vCPUs (AMD EPYC).", "r²SCAN+rVV10 relaxation of a slab, 5 runs (56 to 136 atoms): 79 to 384 s each on 16 vCPUs (AMD EPYC, Intel Xeon).", "r²SCAN+rVV10 levels of a slab (136 atoms): 159 s on 16 vCPUs (AMD EPYC)."]}